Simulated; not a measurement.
{"formula": "Fe7Si4O16", "space_group": "P2_1/c", "property": "relaxed structure and formation energy", "method": {"name": "r²SCAN+U (U = 2.5 eV on Fe)", "program": "dft", "known_error": "On oxides and halides with a U in our tests, it missed measured formation enthalpies by 0.03 eV per atom and volumes by 1% on average. Its competing phases and elements may have used any of our builds. Put on one zero, their energies agreed within 0.13 meV per atom in nine of ten, but about one magnetic run in fifty ended in another state."}, "notes": ["A learned potential took the relaxation's first steps, and DFT finished it. No distortion of lower symmetry was looked for, except any that an order of spins or orbitals brings, so the crystal may be unstable against one.", "The hull is built from a list of measured and predicted phases of these elements, in the same method. Most of those were relaxed by a learned potential and then loosely by DFT, which in a few left the potential's cell as it was.", "The energies of the metals with a U, and of O₂, F₂ and Cl₂, each have a shift that is fitted to measured formation enthalpies.", "A label such as Fe1 counts that element's sites, in the structure's order.", "The formation energy is relative to Fe's fitted energy, diamond Si and O₂'s fitted energy.", "In our tests on oxides, the gap in r²SCAN with a U missed measured ones by 0.5 eV on average, and was about as often too wide as too narrow.", "r²SCAN+U can choose the wrong magnetic order, or give one to a crystal that really has none."], "caution": "Some of these results are doubtful; see the notes after them.", "values": {"formation_energy_eV_per_atom": -2.245, "energy_above_hull_meV_per_atom": 19, "band_gap_eV": 1.22, "density_g_per_cm3": 4.25, "volume_Å3_per_atom": 10.98, "magnetic_order": "antiferromagnetic", "kind_of_order_is_decided_in_this_method": true, "net_moment_μB_per_formula_unit": 0.0, "dimensions_of_bonding": 3, "is_polar": false, "nearest_neighbours_Å": {"Si–O": 1.61, "Fe–O": 1.96}, "neighbours": {"Fe1, Fe2 and Fe3": "6 O at 2.04 to 2.33 Å [FeO₆ octahedron, uneven bonds, angles 69 to 116°]", "Fe4": "6 O at 1.96 to 2.14 Å [FeO₆ octahedron, angles 71 to 111°]", "Si1 and Si2": "4 O at 1.61 to 1.66 Å [SiO₄ tetrahedron, angles 97 to 116°]", "O1, O2, O3, O4 and O5": "1 Si at 1.63 to 1.66 Å and 3 Fe at 2.03 to 2.33 Å", "O6, O7 and O8": "1 Si at 1.61 to 1.64 Å and 2 Fe at 1.96 to 2.11 Å"}, "shortest_distances_of_other_pairs_Å": {"Fe–Si": 2.75, "Fe–Fe": 3.14, "Si–Si": 3.51}, "lowest_mixture_of_other_formulas": [{"formula": "Fe2SiO4", "space_group": "Pnma", "share_of_atoms": 0.518, "formation_energy_eV_per_atom": -2.203, "structure_is_from": "the Materials Project"}, {"formula": "Fe3O4", "space_group": "Imma", "share_of_atoms": 0.259, "formation_energy_eV_per_atom": -1.65, "structure_is_from": "the Materials Project"}, {"formula": "SiO2", "space_group": "P3_221", "share_of_atoms": 0.222, "formation_energy_eV_per_atom": -3.12, "structure_is_from": "the Materials Project"}], "energy_above_that_mixture_meV_per_atom": 19}, "structure": {"cell": {"a": 11.859, "b": 4.844, "c": 10.32, "beta": 90.85}, "sites": [["Fe", "2a", 0, 0, 0], ["Fe", "4e", 0.1262, 0.0182, 0.2807], ["Fe", "4e", 0.2648, 0.5026, 0.5047], ["Fe", "4e", 0.3809, 0.501, 0.2271], ["Si", "4e", 0.1299, 0.5687, 0.0976], ["Si", "4e", 0.3795, 0.0611, 0.4034], ["O", "4e", 0.0215, 0.7094, 0.1682], ["O", "4e", 0.129, 0.2333, 0.0913], ["O", "4e", 0.1289, 0.7102, 0.9529], ["O", "4e", 0.2408, 0.7099, 0.1692], ["O", "4e", 0.2731, 0.2262, 0.3306], ["O", "4e", 0.371, 0.7302, 0.3932], ["O", "4e", 0.3737, 0.1724, 0.5526], ["O", "4e", 0.4815, 0.1987, 0.3198]], "relaxed_in": "r²SCAN+U (U = 2.5 eV on Fe)", "before_relaxation": {"source": "a calculated one from the Materials Project", "space_group": "P2_1/c", "cell": {"a": 12.044, "b": 4.9, "c": 10.405, "beta": 90.88}, "sites": [["Fe", "2a", 0, 0, 0], ["Fe", "4e", 0.1276, 0.0143, 0.2789], ["Fe", "4e", 0.2663, 0.5026, 0.5064], ["Fe", "4e", 0.3812, 0.5052, 0.229], ["Si", "4e", 0.1299, 0.5713, 0.0971], ["Si", "4e", 0.3808, 0.0645, 0.4048], ["O", "4e", 0.0215, 0.7118, 0.1671], ["O", "4e", 0.1293, 0.2366, 0.0939], ["O", "4e", 0.1296, 0.7126, 0.9521], ["O", "4e", 0.2405, 0.7102, 0.1697], ["O", "4e", 0.2753, 0.2315, 0.3322], ["O", "4e", 0.3723, 0.7346, 0.3933], ["O", "4e", 0.3745, 0.1727, 0.5545], ["O", "4e", 0.4826, 0.2038, 0.3223]]}}, "notes_on_the_results": {"notes": ["Through its 6 O, each Fe shares edges with 1 to 4 Fe and 1 to 2 Si, and corners with 4 to 8 Fe (Fe–O–Fe 113 to 134°) and 2 to 4 Si. Through its 4 O, Si1 shares edges with 3 Fe, and corners with 6 Fe. Through its 4 O, Si2 shares edges with 2 Fe, and corners with 5 Fe.", "No other structure of this formula was found to lie lower.", "Occupations of the d shells' natural orbitals, out of 1 for each spin, with U = 2.5 eV on Fe: Fe1, majority 1.00 × 3, 0.99 × 2 and minority 0.98, 0.12, 0.09, 0.03 × 2; Fe2, majority 1.00 × 3, 0.99 × 2 and minority 0.99, 0.10, 0.09, 0.04, 0.03; Fe3, majority 1.00 × 2, 0.99 × 3 and minority 0.98, 0.12, 0.09, 0.04, 0.03; Fe4, majority 1.00 × 3, 0.99 × 2 and minority 0.24, 0.23, 0.11, 0.09, 0.07.", "The electrons with a U may settle in several states, and this is the lowest that a search found in this cell.", "Whether the band gap is direct is left open, since the calculated cell is nearly 2 copies of a smaller one, whose bands it folds together."]}, "run_times": {"relaxation_and_ground_state": ["The learned potential PET-OMat, first guess at the structure, which DFT may not use (54 atoms): 16 s on 4 vCPUs (AMD EPYC).", "r²SCAN+U single point, 44 runs (spin-polarised): from 14 s to 1.8 min (both of those: 54 atoms, 12 k-points, light settings) on 16 vCPUs, summing to 26 min.", "r²SCAN+U single point, 36 runs: from 28 s (54 atoms, 8 k-points, spin-polarised, light settings) to 5.1 min (54 atoms, 72 k-points, spin-polarised) on 4 vCPUs, summing to 50 min.", "r²SCAN+U single point, 3 runs (108 atoms, 8 k-points, spin-polarised, light settings): 4 to 5 s each on one H100 GPU, summing to 14 s.", "r²SCAN+U search for the lowest filling of the orbitals (54 atoms, 4 k-points, spin-polarised, light settings): 2.9 min on one H100 GPU.", "r²SCAN+U search for the lowest filling of the orbitals (54 atoms, 4 k-points, spin-polarised, light settings): 2.0 min on 4 vCPUs (Intel Xeon Platinum 8375C).", "r²SCAN+U relaxation, 2 runs (54 atoms, 16 k-points, spin-polarised): 2.9 min (9 steps) and 3.6 min (7 steps) on 4 vCPUs.", "r²SCAN+U relaxation (54 atoms, 16 k-points, spin-polarised, 8 steps): 7 s on one H100 GPU.", "r²SCAN+U single point with band energies (54 atoms, 72 k-points, bands at 79 k-points, spin-polarised): 7 s on one H100 GPU.", "r²SCAN+U single point with band energies (54 atoms, 72 k-points, bands at 60 k-points, spin-polarised): 3.2 min on 16 vCPUs (AMD EPYC).", "Together these used 12 vCPU-hours and 3.3 min of an H100."]}}